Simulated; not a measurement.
{"material": "amorphous SiO₂/largely crystalline HfO₂ with an oxide layer of 75% Pa and 25% V", "family": "dipole layers between amorphous silica and largely crystalline hafnia", "design": {"dopant": "V", "codopant": "Pa", "share": 75}, "added_cations_1e14_per_cm2": {"Pa": 5.44, "V": 1.81}, "method": "Learned potentials made this structure. NEP89 quenched the two films, and PET-MAD relaxed them, and then, with every mass set to 25 u, melted the middle of the stack at 5000 K, held it at 3200 K for 4.5 ps, cooled it to 1400 K in 9 ps and then to 100 K, and relaxed it. r²SCAN at 500 eV (PAW, Γ point, dipole correction) then relaxed it for up to 12 steps, towards 0.12 eV/Å. Atoms tagged 0 stayed where the potentials put them, and those tagged 2 moved as one body. The undoped stacks' and crystalline oxides' values were calculated beforehand in the DFT code, with the same PAW files. A threshold shift is the vacuum step of a blank, which is the same stack with a layer of HfO₂, less this stack's.", "check_against_measurements": "This method missed its check: for six elements, differences between mean shifts were 0.32 V off, where 0.25 was allowed and predicting no change gives 0.44. That supports a large change's direction, and not its size. The other quantities are unchecked. No measured shift was compared for Pa. No measured shift was compared for V.", "limits": "There is no silicon channel, gate metal or fixed charge, and the layer was put at the interface by hand. The potentials have no explicit long-range electrostatics. PET-MAD's energies favour large dipoles more than r²SCAN's do, so it probably exaggerates differences between layers. The slab's free faces can set its gap. The melt's height is fixed by an assumed volume for each oxide, which the added thickness mostly repeats.", "note": "This is one small glass. Its step scatters from glass to glass by 0.6 to 1.2 V, depending on the layer, so only the mean of many is a prediction. A state's shares are as the DFT code divides it among the atoms, and another division would give other shares.", "zero_of_the_shifts": "The blank only adds HfO₂ to HfO₂, which should shift nothing, yet its vacuum step lies 0.26 ± 0.05 V from that of the stack with no layer, for an unknown cause. So the zero of these shifts is unsure by about that much, and those from the blank were mostly more negative than the measured ones.", "threshold_shift_of_all_cells_V": {"mean": -0.267, "standard_error": 0.06, "cells": 127, "mean_from_the_stack_with_no_layer": -0.001}, "r2SCAN": {"vacuum_step_hafnia_less_silica_eV": -0.636, "slab_gap_eV": 2.029, "highest_filled_state_shares": {"O": 0.95, "Si": 0.0, "Hf": 0.04, "Pa": 0.0, "V": 0.0}, "lowest_empty_state_shares": {"O": 0.27, "Si": 0.02, "Hf": 0.0, "Pa": 0.01, "V": 0.7}, "threshold_shift_V": -1.204, "largest_force_left_eV_per_angstrom": 0.198, "dopants": {"Pa": {"effective_coordination_number": 6.05, "oxygen_bond_angstrom": 2.203, "share_of_its_oxygens_on_Si": 0.25, "share_of_its_oxygens_on_Hf": 0.5}, "V": {"effective_coordination_number": 4.2, "oxygen_bond_angstrom": 1.739, "share_of_its_oxygens_on_Si": 0.78, "share_of_its_oxygens_on_Hf": 0.0}}, "Si_O_Si_bridges": 40, "oxygens_on_one_Si": 16, "O_O_bonds": 0}, "structure_from_the_learned_potentials": {"cell_angstrom": [10.5, 10.5, 30.0], "elements": "O Si O Si O O Si Si O Si O Si O O O O Si O O O O Si Si O O O Si O O O O O Si O O O O Si O O O O Si O O Si Si Si O O O Si O O Si O O O O O O Si Si O O O O O Si Si Si Si O Hf O O Hf O O O Hf Hf O O O Hf O Hf O Hf O O Hf O O O O Hf O O O O O Hf Hf O O Hf Hf O O Hf Hf O Hf O O Hf O O O O O O O O Hf O Hf O Hf O O O O O O Hf O O O Hf Hf Hf O Pa O O Pa O O Pa Pa O O O O O V O O O Pa O Pa V O O O O O O", "tags": "0011100001111100010101111001100101010111011010111111001101100000000000111122222221121211112122221211111121212222222221211112222111221212111121111111111111111111111111111111", "positions_angstrom": [[10.264, 2.8, 5.534], [2.263, 7.018, 7.078], [5.757, 5.456, 19.142], [10.251, 1.654, 11.352], [3.785, 6.835, 10.88], [3.798, 2.827, 8.323], [10.419, 5.594, 7.574], [8.931, 3.667, 6.042], [3.517, 6.931, 6.075], [5.468, 0.026, 16.321], [5.591, 1.952, 9.92], [4.222, 2.815, 9.842], [5.32, 4.207, 14.737], [4.878, 10.212, 10.983], [2.628, 7.058, 8.658], [5.298, 7.05, 7.899], [6.586, 6.3, 8.491], [0.48, 0.306, 10.927], [7.691, 7.498, 8.556], [9.108, 6.383, 10.695], [1.378, 5.684, 6.895], [0.543, 10.215, 15.67], [7.766, 0.219, 12.104], [9.532, 2.452, 10.126], [10.367, 7.296, 12.797], [4.754, 1.205, 6.382], [3.985, 2.627, 6.719], [7.406, 0.151, 10.499], [4.155, 4.429, 17.293], [5.816, 10.239, 8.352], [1.142, 0.468, 6.164], [0.894, 6.763, 16.128], [9.658, 3.0, 8.604], [2.275, 8.191, 19.018], [2.437, 2.69, 6.17], [5.189, 5.452, 12.501], [10.167, 6.987, 8.35], [4.92, 5.687, 10.933], [3.311, 3.624, 12.963], [9.564, 7.952, 18.687], [7.506, 3.908, 5.256], [1.238, 6.023, 10.897], [5.915, 0.353, 9.878], [3.308, 9.922, 7.474], [8.112, 2.602, 14.788], [5.055, 7.336, 6.312], [0.586, 9.497, 10.022], [9.071, 7.428, 9.452], [6.254, 5.965, 10.049], [8.995, 1.306, 12.342], [9.594, 8.858, 9.978], [4.248, 4.798, 13.664], [1.452, 8.335, 6.57], [1.031, 9.946, 8.57], [2.317, 7.079, 10.26], [3.307, 5.874, 14.447], [5.306, 8.948, 6.088], [4.356, 4.324, 10.305], [4.986, 10.193, 14.767], [5.923, 6.235, 5.446], [10.247, 4.506, 8.756], [1.723, 9.815, 7.149], [6.281, 4.722, 6.017], [6.855, 5.044, 7.507], [4.933, 3.802, 6.089], [8.547, 2.899, 7.425], [9.44, 5.187, 6.352], [0.447, 2.175, 8.019], [0.943, 2.064, 6.449], [4.836, 10.209, 7.046], [2.643, 2.329, 12.278], [10.319, 5.989, 11.768], [2.258, 2.956, 19.103], [0.618, 9.422, 19.188], [0.53, 6.422, 24.68], [0.525, 8.864, 24.742], [9.28, 2.476, 24.319], [2.276, 6.471, 22.722], [4.026, 6.421, 24.679], [2.277, 1.224, 22.738], [2.276, 7.717, 24.311], [4.008, 4.013, 19.438], [7.524, 2.604, 20.934], [9.276, 9.196, 22.929], [4.042, 7.903, 20.799], [5.779, 2.476, 24.32], [4.032, 0.054, 21.06], [5.807, 1.437, 20.647], [0.504, 7.89, 20.778], [2.268, 6.809, 20.562], [5.774, 6.475, 22.721], [7.201, 4.441, 17.216], [0.529, 5.059, 23.204], [2.277, 3.942, 22.922], [7.528, 8.864, 24.744], [0.527, 3.621, 24.738], [7.523, 0.098, 21.09], [9.277, 7.72, 24.312], [9.231, 2.904, 19.126], [4.038, 5.339, 21.046], [5.76, 0.067, 19.136], [7.511, 5.348, 21.059], [0.501, 2.564, 20.892], [9.322, 6.788, 20.589], [4.027, 10.311, 23.22], [0.509, 0.061, 21.005], [9.28, 6.472, 22.725], [0.498, 4.017, 19.439], [7.528, 10.312, 23.222], [5.779, 3.947, 22.925], [7.528, 1.179, 24.697], [2.278, 2.474, 24.32], [0.527, 10.311, 23.221], [9.281, 3.942, 22.92], [7.53, 5.058, 23.201], [0.53, 1.177, 24.696], [4.025, 8.862, 24.74], [9.226, 1.412, 20.625], [4.028, 1.176, 24.695], [4.016, 2.573, 20.9], [9.251, 4.942, 15.398], [0.412, 4.499, 17.415], [1.474, 3.809, 14.999], [5.778, 9.2, 22.932], [7.531, 3.621, 24.735], [5.778, 1.228, 22.738], [5.776, 7.718, 24.311], [2.328, 0.196, 19.118], [6.562, 3.151, 15.826], [5.553, 1.626, 16.465], [4.027, 5.058, 23.203], [2.276, 9.197, 22.929], [6.917, 9.927, 16.773], [9.278, 1.223, 22.739], [8.291, 7.219, 14.558], [7.525, 6.424, 24.675], [9.905, 9.257, 14.918], [2.262, 1.493, 20.634], [0.491, 5.342, 21.023], [5.569, 7.978, 18.793], [4.027, 3.619, 24.736], [7.518, 4.012, 19.445], [3.947, 9.409, 19.278], [5.748, 6.803, 20.649], [3.548, 6.996, 16.941], [10.108, 3.216, 14.433], [8.246, 9.266, 12.622], [9.207, 0.061, 19.068], [2.266, 5.182, 16.512], [5.448, 7.461, 15.322], [3.01, 2.193, 10.71], [5.649, 6.308, 17.089], [3.578, 8.341, 15.166], [9.178, 5.44, 19.071], [7.551, 7.878, 20.523], [10.05, 4.65, 12.603], [3.347, 0.993, 12.933], [4.246, 9.708, 17.071], [9.203, 8.244, 13.725], [7.54, 7.266, 17.24], [0.963, 2.336, 12.298], [6.388, 0.62, 12.851], [7.513, 9.254, 18.731], [1.938, 9.576, 15.028], [9.46, 6.288, 16.902], [4.7, 10.373, 12.788], [1.722, 8.538, 10.645], [0.518, 9.854, 17.21], [0.25, 1.237, 15.205], [5.781, 2.92, 19.159], [4.106, 8.83, 12.96], [2.289, 5.45, 19.066]]}, "structure_after_r2SCAN": {"cell_angstrom": [10.5, 10.5, 30.0], "elements": "O Si O Si O O Si Si O Si O Si O O O O Si O O O O Si Si O O O Si O O O O O Si O O O O Si O O O O Si O O Si Si Si O O O Si O O Si O O O O O O Si Si O O O O O Si Si Si Si O Hf O O Hf O O O Hf Hf O O O Hf O Hf O Hf O O Hf O O O O Hf O O O O O Hf Hf O O Hf Hf O O Hf Hf O Hf O O Hf O O O O O O O O Hf O Hf O Hf O O O O O O Hf O O O Hf Hf Hf O Pa O O Pa O O Pa Pa O O O O O V O O O Pa O Pa V O O O O O O", "tags": "0011100001111100010101111001100101010111011010111111001101100000000000111122222221121211112122221211111121212222222221211112222111221212111121111111111111111111111111111111", "positions_angstrom": [[10.264, 2.8, 5.534], [2.263, 7.018, 7.078], [5.334, 5.389, 18.997], [10.228, 1.636, 11.334], [3.765, 6.844, 10.871], [3.798, 2.827, 8.323], [10.419, 5.594, 7.574], [8.931, 3.667, 6.042], [3.517, 6.931, 6.075], [5.322, 0.123, 16.185], [5.578, 1.987, 9.92], [4.205, 2.844, 9.842], [5.236, 4.352, 14.758], [4.818, 10.25, 10.917], [2.628, 7.058, 8.658], [5.298, 7.05, 7.899], [6.586, 6.3, 8.491], [0.501, 0.31, 10.925], [7.691, 7.498, 8.556], [9.067, 6.379, 10.648], [1.378, 5.684, 6.895], [0.456, 10.342, 15.522], [7.694, 0.222, 12.06], [9.505, 2.436, 10.113], [10.271, 7.297, 12.746], [4.754, 1.205, 6.382], [3.985, 2.627, 6.719], [7.387, 0.165, 10.451], [3.711, 4.486, 17.137], [5.816, 10.239, 8.352], [1.142, 0.468, 6.164], [0.411, 6.761, 16.127], [9.658, 3.0, 8.604], [1.881, 8.15, 18.828], [2.437, 2.69, 6.17], [5.144, 5.467, 12.496], [10.167, 6.987, 8.35], [4.906, 5.706, 10.922], [3.265, 3.651, 12.972], [9.142, 7.912, 18.529], [7.506, 3.908, 5.256], [1.207, 6.021, 10.888], [5.891, 0.385, 9.859], [3.308, 9.922, 7.474], [8.073, 2.319, 14.677], [5.055, 7.336, 6.312], [0.587, 9.5, 10.021], [9.066, 7.447, 9.434], [6.248, 5.979, 10.051], [8.971, 1.251, 12.307], [9.593, 8.869, 9.973], [4.147, 4.874, 13.647], [1.452, 8.335, 6.57], [1.031, 9.946, 8.57], [2.297, 7.075, 10.256], [3.158, 5.94, 14.366], [5.306, 8.948, 6.088], [4.34, 4.359, 10.275], [4.9, 10.224, 14.622], [5.923, 6.235, 5.446], [10.247, 4.506, 8.756], [1.723, 9.815, 7.149], [6.281, 4.722, 6.017], [6.855, 5.044, 7.507], [4.933, 3.802, 6.089], [8.547, 2.899, 7.425], [9.44, 5.187, 6.352], [0.447, 2.175, 8.019], [0.943, 2.064, 6.449], [4.836, 10.209, 7.046], [2.578, 2.38, 12.257], [10.264, 5.983, 11.716], [1.847, 2.922, 18.898], [0.218, 9.372, 18.964], [0.112, 6.367, 24.471], [0.106, 8.809, 24.533], [8.861, 2.421, 24.11], [1.857, 6.416, 22.513], [3.607, 6.366, 24.47], [1.858, 1.169, 22.529], [1.857, 7.662, 24.102], [3.598, 3.953, 19.263], [7.114, 2.532, 20.748], [8.858, 9.141, 22.72], [3.629, 7.868, 20.609], [5.36, 2.421, 24.11], [3.608, 0.009, 20.836], [5.382, 1.386, 20.448], [0.104, 7.854, 20.594], [1.852, 6.773, 20.37], [5.355, 6.42, 22.512], [6.899, 4.45, 17.166], [0.11, 5.004, 22.994], [1.858, 3.887, 22.713], [7.109, 8.809, 24.535], [0.109, 3.566, 24.529], [7.127, 0.016, 20.837], [8.858, 7.665, 24.103], [8.806, 2.841, 18.914], [3.576, 5.302, 20.829], [5.371, 0.019, 18.956], [7.106, 5.295, 20.87], [0.084, 2.528, 20.673], [8.937, 6.739, 20.414], [3.608, 10.255, 23.011], [0.125, 0.02, 20.786], [8.861, 6.417, 22.516], [0.068, 3.954, 19.221], [7.11, 10.257, 23.013], [5.36, 3.891, 22.716], [7.11, 1.124, 24.488], [1.859, 2.419, 24.111], [0.108, 10.256, 23.011], [8.862, 3.887, 22.711], [7.112, 5.003, 22.992], [0.112, 1.122, 24.487], [3.607, 8.807, 24.531], [8.833, 1.36, 20.422], [3.61, 1.121, 24.486], [3.596, 2.526, 20.707], [8.55, 4.767, 15.198], [-0.06, 4.413, 17.119], [1.208, 4.031, 14.795], [5.36, 9.145, 22.723], [7.112, 3.566, 24.525], [5.359, 1.173, 22.529], [5.358, 7.663, 24.102], [1.932, 0.155, 18.872], [6.613, 3.222, 15.612], [5.501, 1.729, 16.22], [3.608, 5.003, 22.994], [1.858, 9.142, 22.72], [6.718, 9.954, 16.68], [8.859, 1.168, 22.53], [8.432, 7.488, 14.787], [7.107, 6.368, 24.466], [9.998, 9.609, 14.361], [1.845, 1.434, 20.418], [0.095, 5.29, 20.812], [5.168, 7.918, 18.608], [3.608, 3.564, 24.527], [7.102, 3.957, 19.304], [3.558, 9.37, 19.065], [5.326, 6.771, 20.47], [3.246, 7.08, 16.75], [9.911, 3.24, 14.365], [8.059, 9.204, 12.547], [8.848, 0.016, 18.877], [1.86, 5.291, 16.436], [5.261, 7.482, 15.252], [2.964, 2.263, 10.696], [5.258, 6.22, 16.968], [3.475, 8.418, 15.006], [8.816, 5.372, 18.906], [7.141, 7.804, 20.36], [9.94, 4.645, 12.52], [3.266, 1.039, 12.899], [4.046, 9.808, 16.861], [9.168, 8.345, 13.62], [7.136, 7.173, 17.163], [0.901, 2.368, 12.281], [6.323, 0.676, 12.777], [7.15, 9.22, 18.638], [1.894, 9.726, 14.998], [8.96, 6.15, 16.76], [4.612, 10.416, 12.718], [1.703, 8.528, 10.651], [0.114, 9.792, 16.96], [0.277, 1.414, 15.218], [5.361, 2.875, 18.978], [3.965, 8.883, 12.836], [1.807, 5.43, 18.805]]}, "run_times": ["melt and quench of 2 cells with the learned potential PET-MAD, 64 runs (172 atoms): 1,989 to 6,439 s each on 4 vCPUs (AMD EPYC, Intel Xeon).", "r²SCAN relaxation, 128 runs (172 atoms): 423 to 2,079 s each on 16 vCPUs (AMD EPYC, Intel Xeon).", "HSE06 single point, 4 runs (172 atoms): 623 to 1,666 s each on 16 vCPUs (AMD EPYC, Intel Xeon)."]}